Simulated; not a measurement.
{"formula": "NaTa3O8", "space_group": "Ibam", "property": "shifts of the vibrations at Γ with pressure", "method": {"name": "harmonic modes at Γ, from force constants by perturbation theory in r²SCAN, in cells with 2% less and more volume, with the shape and atoms relaxed", "program": "The DFT code, with our own scripts for the modes and their slopes", "known_error": "In our tests on 14 insulators without moments, half of 62 measured slopes, all under 10 cm⁻¹ per GPa, were met within 0.4, and nine in ten within 1.1."}, "notes": ["A Grüneisen parameter is −d ln ν/d ln V, and a slope is that times the frequency over the bulk modulus, both at zero pressure and 0 K.", "In our tests, two codes' Grüneisen parameters differed by up to 0.15 for lines above 170 cm⁻¹, and mostly by up to 0.4 for those from 90 to 150, and none under 90 was compared. For a line near 90 cm⁻¹ that pressure softens fast, they were −5.9 and −4.4.", "Polar modes are taken at their transverse frequencies.", "The values leave out spin–orbit coupling.", "The remaining notes are on the crystal's structure and ground state.", "A real form can lie above another if it is made at high pressure or temperature. DFT can also misrank two forms, as r²SCAN puts rutile above anatase, and hcp Co above bcc.", "In a wide-gap oxide of Ti, V, Nb, Ta, Mo or W, the gap in r²SCAN is typically 0 to 15% below the measured edge of absorption, by our tests."], "caution": "The crystal's structure or ground state is in some doubt; see the notes after the results.", "values": {"highest_mode_slope_cm-1_per_GPa": 5.4, "highest_mode_gruneisen_parameter": 1.32, "least_gruneisen_parameter_of_modes_from_50_cm-1": null, "modes": [{"frequency_cm-1": 70, "symmetry": "B3u", "allowed_in": "infrared", "gruneisen_parameter": 0.3, "slope_cm-1_per_GPa": 0.1, "kinetic_energy_and_motion": "Ta 88%"}, {"frequency_cm-1": 73, "symmetry": "Ag", "allowed_in": "Raman", "gruneisen_parameter": null, "slope_cm-1_per_GPa": null, "kinetic_energy_and_motion": "Ta 99%"}, {"frequency_cm-1": 98, "symmetry": "Au", "allowed_in": "neither Raman nor infrared", "gruneisen_parameter": 2.0, "slope_cm-1_per_GPa": 0.9, "kinetic_energy_and_motion": "Ta 96%"}, {"frequency_cm-1": 103, "symmetry": "B3u", "allowed_in": "infrared", "gruneisen_parameter": null, "slope_cm-1_per_GPa": null, "kinetic_energy_and_motion": "O 44%, Na 43%"}, {"frequency_cm-1": 106, "symmetry": "B3g", "allowed_in": "Raman", "gruneisen_parameter": 2.2, "slope_cm-1_per_GPa": 1.1, "kinetic_energy_and_motion": "Na 94%"}, {"frequency_cm-1": 116, "symmetry": "B3g", "allowed_in": "Raman", "gruneisen_parameter": 2.9, "slope_cm-1_per_GPa": 1.6, "kinetic_energy_and_motion": "Ta 94%"}, {"frequency_cm-1": 118, "symmetry": "B1g", "allowed_in": "Raman", "gruneisen_parameter": 1.5, "slope_cm-1_per_GPa": 0.8, "kinetic_energy_and_motion": "Ta 85%"}, {"frequency_cm-1": 119, "symmetry": "B2g", "allowed_in": "Raman", "gruneisen_parameter": 4.2, "slope_cm-1_per_GPa": 2.3, "kinetic_energy_and_motion": "Ta 87%"}, {"frequency_cm-1": 123, "symmetry": "Ag", "allowed_in": "Raman", "gruneisen_parameter": -1.9, "slope_cm-1_per_GPa": -1.1, "kinetic_energy_and_motion": "Ta 69%, O 31%"}, {"frequency_cm-1": 124, "symmetry": "B1u", "allowed_in": "infrared", "gruneisen_parameter": 2.4, "slope_cm-1_per_GPa": 1.4, "kinetic_energy_and_motion": "Na 94%"}, {"frequency_cm-1": 129, "symmetry": "B2u", "allowed_in": "infrared", "gruneisen_parameter": 1.4, "slope_cm-1_per_GPa": 0.9, "kinetic_energy_and_motion": "Ta 54%, Na 37%"}, {"frequency_cm-1": 136, "symmetry": "B3u", "allowed_in": "infrared", "gruneisen_parameter": 2.5, "slope_cm-1_per_GPa": 1.6, "kinetic_energy_and_motion": "Na 46%, O 46%"}, {"frequency_cm-1": 148, "symmetry": "B1u", "allowed_in": "infrared", "gruneisen_parameter": 2.7, "slope_cm-1_per_GPa": 1.9, "kinetic_energy_and_motion": "Ta 90%"}, {"frequency_cm-1": 153, "symmetry": "B2g", "allowed_in": "Raman", "gruneisen_parameter": 2.7, "slope_cm-1_per_GPa": 1.9, "kinetic_energy_and_motion": "Na 82%, Ta 17%"}, {"frequency_cm-1": 158, "symmetry": "B2u", "allowed_in": "infrared", "gruneisen_parameter": 3.6, "slope_cm-1_per_GPa": 2.7, "kinetic_energy_and_motion": "O 74%, Na 22%"}, {"frequency_cm-1": 164, "symmetry": "B1g", "allowed_in": "Raman", "gruneisen_parameter": 1.4, "slope_cm-1_per_GPa": 1.1, "kinetic_energy_and_motion": "Na 67%, Ta 31%"}, {"frequency_cm-1": 178, "symmetry": "B3g", "allowed_in": "Raman", "gruneisen_parameter": 0.13, "slope_cm-1_per_GPa": 0.1, "kinetic_energy_and_motion": "O 52%, Ta 47%"}, {"frequency_cm-1": 185, "symmetry": "B2u", "allowed_in": "infrared", "gruneisen_parameter": 1.43, "slope_cm-1_per_GPa": 1.2, "kinetic_energy_and_motion": "O 40%, Na 35%, Ta 25%"}, {"frequency_cm-1": 188, "symmetry": "B1g", "allowed_in": "Raman", "gruneisen_parameter": 0.99, "slope_cm-1_per_GPa": 0.9, "kinetic_energy_and_motion": "Ta 53%, O 24%, Na 24%"}, {"frequency_cm-1": 201, "symmetry": "B3u", "allowed_in": "infrared", "gruneisen_parameter": -0.97, "slope_cm-1_per_GPa": -0.9, "kinetic_energy_and_motion": "O 65%, Ta 35%"}, {"frequency_cm-1": 203, "symmetry": "B2g", "allowed_in": "Raman", "gruneisen_parameter": 3.12, "slope_cm-1_per_GPa": 3.0, "kinetic_energy_and_motion": "Ta 56%, O 39%"}, {"frequency_cm-1": 220, "symmetry": "Au", "allowed_in": "neither Raman nor infrared", "gruneisen_parameter": -0.15, "slope_cm-1_per_GPa": -0.1, "kinetic_energy_and_motion": "O 99%"}, {"frequency_cm-1": 223, "symmetry": "Ag", "allowed_in": "Raman", "gruneisen_parameter": null, "slope_cm-1_per_GPa": null, "kinetic_energy_and_motion": "O 72%, Ta 28%"}, {"frequency_cm-1": 233, "symmetry": "B1u", "allowed_in": "infrared", "gruneisen_parameter": 0.41, "slope_cm-1_per_GPa": 0.4, "kinetic_energy_and_motion": "O 87%"}, {"frequency_cm-1": 256, "symmetry": "B1g", "allowed_in": "Raman", "gruneisen_parameter": 0.39, "slope_cm-1_per_GPa": 0.5, "kinetic_energy_and_motion": "Ta 78%, O 21%"}, {"frequency_cm-1": 258, "symmetry": "B3g", "allowed_in": "Raman", "gruneisen_parameter": 1.9, "slope_cm-1_per_GPa": 2.3, "kinetic_energy_and_motion": "O 65%, Ta 30%"}, {"frequency_cm-1": 270, "symmetry": "B1u", "allowed_in": "infrared", "gruneisen_parameter": 2.0, "slope_cm-1_per_GPa": 2.5, "kinetic_energy_and_motion": "O 92%"}, {"frequency_cm-1": 270, "symmetry": "B3u", "allowed_in": "infrared", "gruneisen_parameter": 1.24, "slope_cm-1_per_GPa": 1.6, "kinetic_energy_and_motion": "Ta 61%, O 37%"}, {"frequency_cm-1": 278, "symmetry": "B1g", "allowed_in": "Raman", "gruneisen_parameter": -0.04, "slope_cm-1_per_GPa": -0.1, "kinetic_energy_and_motion": "O 99%"}, {"frequency_cm-1": 282, "symmetry": "B2u", "allowed_in": "infrared", "gruneisen_parameter": 1.47, "slope_cm-1_per_GPa": 1.9, "kinetic_energy_and_motion": "Ta 95%"}, {"frequency_cm-1": 283, "symmetry": "B2g", "allowed_in": "Raman", "gruneisen_parameter": 1.36, "slope_cm-1_per_GPa": 1.8, "kinetic_energy_and_motion": "O 91%"}, {"frequency_cm-1": 290, "symmetry": "B2g", "allowed_in": "Raman", "gruneisen_parameter": 0.66, "slope_cm-1_per_GPa": 0.9, "kinetic_energy_and_motion": "O 92%"}, {"frequency_cm-1": 326, "symmetry": "B1g", "allowed_in": "Raman", "gruneisen_parameter": null, "slope_cm-1_per_GPa": null, "kinetic_energy_and_motion": "O 77%, Ta 21%"}, {"frequency_cm-1": 333, "symmetry": "Ag", "allowed_in": "Raman", "gruneisen_parameter": 1.52, "slope_cm-1_per_GPa": 2.4, "kinetic_energy_and_motion": "O 99%"}, {"frequency_cm-1": 334, "symmetry": "B2u", "allowed_in": "infrared", "gruneisen_parameter": 0.12, "slope_cm-1_per_GPa": 0.2, "kinetic_energy_and_motion": "O 95%"}, {"frequency_cm-1": 335, "symmetry": "Au", "allowed_in": "neither Raman nor infrared", "gruneisen_parameter": 2.62, "slope_cm-1_per_GPa": 4.1, "kinetic_energy_and_motion": "O 100%"}, {"frequency_cm-1": 350, "symmetry": "B3g", "allowed_in": "Raman", "gruneisen_parameter": 0.45, "slope_cm-1_per_GPa": 0.7, "kinetic_energy_and_motion": "O 98%"}, {"frequency_cm-1": 356, "symmetry": "B1u", "allowed_in": "infrared", "gruneisen_parameter": 0.96, "slope_cm-1_per_GPa": 1.6, "kinetic_energy_and_motion": "O 98%"}, {"frequency_cm-1": 362, "symmetry": "B3u", "allowed_in": "infrared", "gruneisen_parameter": 1.35, "slope_cm-1_per_GPa": 2.3, "kinetic_energy_and_motion": "O 99%"}, {"frequency_cm-1": 390, "symmetry": "B3g", "allowed_in": "Raman", "gruneisen_parameter": 1.48, "slope_cm-1_per_GPa": 2.7, "kinetic_energy_and_motion": "O 79%, Ta 21%"}, {"frequency_cm-1": 400, "symmetry": "B2g", "allowed_in": "Raman", "gruneisen_parameter": 0.92, "slope_cm-1_per_GPa": 1.7, "kinetic_energy_and_motion": "O 76%, Ta 23%"}, {"frequency_cm-1": 410, "symmetry": "B1g", "allowed_in": "Raman", "gruneisen_parameter": 1.5, "slope_cm-1_per_GPa": 2.9, "kinetic_energy_and_motion": "O 79%, Ta 20%"}, {"frequency_cm-1": 411, "symmetry": "B2u", "allowed_in": "infrared", "gruneisen_parameter": 1.04, "slope_cm-1_per_GPa": 2.0, "kinetic_energy_and_motion": "O 81%, Ta 18%"}, {"frequency_cm-1": 416, "symmetry": "Ag", "allowed_in": "Raman", "gruneisen_parameter": 1.5, "slope_cm-1_per_GPa": 2.9, "kinetic_energy_and_motion": "O 100%"}, {"frequency_cm-1": 439, "symmetry": "B3u", "allowed_in": "infrared", "gruneisen_parameter": 0.64, "slope_cm-1_per_GPa": 1.3, "kinetic_energy_and_motion": "O 94%"}, {"frequency_cm-1": 452, "symmetry": "B2u", "allowed_in": "infrared", "gruneisen_parameter": 0.92, "slope_cm-1_per_GPa": 2.0, "kinetic_energy_and_motion": "O 86%"}, {"frequency_cm-1": 453, "symmetry": "Au", "allowed_in": "neither Raman nor infrared", "gruneisen_parameter": 0.66, "slope_cm-1_per_GPa": 1.4, "kinetic_energy_and_motion": "O 100%"}, {"frequency_cm-1": 465, "symmetry": "Ag", "allowed_in": "Raman", "gruneisen_parameter": 1.31, "slope_cm-1_per_GPa": 2.9, "kinetic_energy_and_motion": "O 99%"}, {"frequency_cm-1": 497, "symmetry": "B1g", "allowed_in": "Raman", "gruneisen_parameter": 1.28, "slope_cm-1_per_GPa": 3.0, "kinetic_energy_and_motion": "O 91%"}, {"frequency_cm-1": 517, "symmetry": "Au", "allowed_in": "neither Raman nor infrared", "gruneisen_parameter": 2.08, "slope_cm-1_per_GPa": 5.0, "kinetic_energy_and_motion": "O 98%; stretches Ta–O"}, {"frequency_cm-1": 534, "symmetry": "B1u", "allowed_in": "infrared", "gruneisen_parameter": 2.03, "slope_cm-1_per_GPa": 5.1, "kinetic_energy_and_motion": "O 95%; stretches Ta–O"}, {"frequency_cm-1": 544, "symmetry": "B2u", "allowed_in": "infrared", "gruneisen_parameter": 2.17, "slope_cm-1_per_GPa": 5.5, "kinetic_energy_and_motion": "O 94%; stretches Ta–O"}, {"frequency_cm-1": 549, "symmetry": "B3g", "allowed_in": "Raman", "gruneisen_parameter": 1.68, "slope_cm-1_per_GPa": 4.3, "kinetic_energy_and_motion": "O 100%; stretches Ta–O"}, {"frequency_cm-1": 559, "symmetry": "Ag", "allowed_in": "Raman", "gruneisen_parameter": null, "slope_cm-1_per_GPa": null, "kinetic_energy_and_motion": "O 99%; stretches Ta–O"}, {"frequency_cm-1": 559, "symmetry": "B3u", "allowed_in": "infrared", "gruneisen_parameter": 0.62, "slope_cm-1_per_GPa": 1.6, "kinetic_energy_and_motion": "O 99%; stretches Ta–O"}, {"frequency_cm-1": 566, "symmetry": "B2g", "allowed_in": "Raman", "gruneisen_parameter": 2.08, "slope_cm-1_per_GPa": 5.5, "kinetic_energy_and_motion": "O 100%; stretches Ta–O"}, {"frequency_cm-1": 568, "symmetry": "B3u", "allowed_in": "infrared", "gruneisen_parameter": 1.78, "slope_cm-1_per_GPa": 4.7, "kinetic_energy_and_motion": "O 91%; stretches Ta–O"}, {"frequency_cm-1": 624, "symmetry": "B1g", "allowed_in": "Raman", "gruneisen_parameter": 1.48, "slope_cm-1_per_GPa": 4.3, "kinetic_energy_and_motion": "O 98%; stretches Ta–O"}, {"frequency_cm-1": 657, "symmetry": "B2u", "allowed_in": "infrared", "gruneisen_parameter": 1.26, "slope_cm-1_per_GPa": 3.9, "kinetic_energy_and_motion": "O 98%; stretches Ta–O"}, {"frequency_cm-1": 734, "symmetry": "B1u", "allowed_in": "infrared", "gruneisen_parameter": 1.72, "slope_cm-1_per_GPa": 5.9, "kinetic_energy_and_motion": "O 100%; stretches Ta–O"}, {"frequency_cm-1": 758, "symmetry": "B2g", "allowed_in": "Raman", "gruneisen_parameter": 1.76, "slope_cm-1_per_GPa": 6.2, "kinetic_energy_and_motion": "O 99%; stretches Ta–O"}, {"frequency_cm-1": 766, "symmetry": "B3g", "allowed_in": "Raman", "gruneisen_parameter": 1.59, "slope_cm-1_per_GPa": 5.7, "kinetic_energy_and_motion": "O 99%; stretches Ta–O"}, {"frequency_cm-1": 785, "symmetry": "Ag", "allowed_in": "Raman", "gruneisen_parameter": 1.38, "slope_cm-1_per_GPa": 5.1, "kinetic_energy_and_motion": "O 100%; stretches Ta–O"}, {"frequency_cm-1": 798, "symmetry": "B3u", "allowed_in": "infrared", "gruneisen_parameter": 1.08, "slope_cm-1_per_GPa": 4.0, "kinetic_energy_and_motion": "O 100%; stretches Ta–O"}, {"frequency_cm-1": 810, "symmetry": "B1g", "allowed_in": "Raman", "gruneisen_parameter": 1.42, "slope_cm-1_per_GPa": 5.4, "kinetic_energy_and_motion": "O 99%; stretches Ta–O"}, {"frequency_cm-1": 841, "symmetry": "Au", "allowed_in": "neither Raman nor infrared", "gruneisen_parameter": 1.33, "slope_cm-1_per_GPa": 5.2, "kinetic_energy_and_motion": "O 100%; stretches Ta–O"}, {"frequency_cm-1": 850, "symmetry": "B2u", "allowed_in": "infrared", "gruneisen_parameter": 0.83, "slope_cm-1_per_GPa": 3.3, "kinetic_energy_and_motion": "O 100%; stretches Ta–O"}, {"frequency_cm-1": 864, "symmetry": "B1g", "allowed_in": "Raman", "gruneisen_parameter": 0.92, "slope_cm-1_per_GPa": 3.7, "kinetic_energy_and_motion": "O 100%; stretches Ta–O"}, {"frequency_cm-1": 872, "symmetry": "Ag", "allowed_in": "Raman", "gruneisen_parameter": 1.32, "slope_cm-1_per_GPa": 5.4, "kinetic_energy_and_motion": "O 99%; stretches Ta–O"}], "bulk_modulus_GPa": 213, "percent_change_of_axes_for_1_percent_of_volume": {"a": 0.4, "b": 0.18, "c": 0.41}}, "structure": {"cell": {"a": 7.244, "b": 10.411, "c": 7.024}, "sites": [["Na", "4a", 0, 0, 0.25], ["Ta", "4b", 0.5, 0, 0.25], ["Ta", "8j", 0.2395, 0.2628, 0], ["O", "8j", 0.0112, 0.8272, 0], ["O", "8j", 0.115, 0.4298, 0], ["O", "16k", 0.1947, 0.358, 0.2968]], "relaxed_in": "r²SCAN", "starting_structure": "a measured one from the Crystallography Open Database"}, "ground_state": {"method": "r²SCAN", "program": "dft", "energy_above_hull_meV_per_atom": 8, "magnetic_order": "none"}, "notes_on_the_results": {"notes": ["The lines at 73, 103, 223, 326 and 559 cm⁻¹ move too unevenly on the two sides to have a single slope. Squeezing and stretching give Grüneisen parameters of 0.68 and −2.07 at 73 cm⁻¹; 4.19 and 2.49 at 103 cm⁻¹; 1.13 and 0.41 at 223 cm⁻¹; 0.29 and −0.20 at 326 cm⁻¹; 0.25 and −0.11 at 559 cm⁻¹. Any other figure for such a line is the mean of the two sides', and counts as no value.", "A separate calculation of its harmonic spectrum, by frozen waves, found no imaginary mode at its own wavevectors.", "The remaining notes are on the crystal's structure and ground state.", "The crystal lies 8 meV per atom above another structure of this formula, one built by analogy with a form of LiTa₃O₈, in space group C2/c."]}, "run_times": {"this_property": ["r²SCAN relaxation in a fixed cell, 8 runs (24 atoms, 144 k-points): from 11 s (2 steps) to 27 s (6 steps) on 16 vCPUs (AMD EPYC), summing to 2.7 min.", "r²SCAN DFPT Γ-point phonons with their ground state, 3 runs (24 atoms, 48 k-points): 31 to 56 s each on 16 vCPUs, summing to 2.2 min.", "Together these used 80 vCPU-minutes."]}}